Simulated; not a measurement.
{"formula": "Ba2Mn3Sb2O2", "space_group": "I4/mmm", "property": "phonon-limited electrical resistivity", "method": {"name": "An attempt at harmonic phonons and their coupling to each spin's electrons by linear response in PBEsol, without spin–orbit coupling, and then at the Boltzmann equation with the spins held as they came out, whose result our own script scales to the converged plasma energies", "program": "dft"}, "notes": ["Magnons and disorder of the spins are left out. They add to the resistivity and mix the two spins' currents, the more so the nearer the ordering temperature is, which isn't calculated here.", "These numbers are for spins that are held in order, which can itself make directions differ. If the real crystal orders only below 300 K, or not at all, then at 300 K its current isn't polarised, and any disordered moments may scatter more than the phonons do.", "It's in PBEsol since we don't run r²SCAN's linear response on magnets.", "The remaining notes are on the crystal's structure and ground state.", "r²SCAN can give a metal moments that are too large, or that the real one lacks, and can choose the wrong order.", "r²SCAN's large moments on Mn made several metals' volumes over 5% too large in our tests."], "caution": "Some of these results are doubtful; see the notes after them.", "structure": {"cell": {"a": 4.337, "c": 20.983}, "sites": [["Ba", "4e", 0, 0, 0.4176], ["Mn", "2a", 0, 0, 0], ["Mn", "4d", 0, 0.5, 0.25], ["Sb", "4e", 0, 0, 0.1706], ["O", "4c", 0, 0.5, 0]], "relaxed_in": "r²SCAN", "starting_structure": "a calculated one from the Materials Project"}, "values": {"resistivity_300K_microohm_cm": null}, "measured": ["The measured Néel temperature is about 314 K, for Mn in the MnSb₄ layers, by neutron diffraction, on a single crystal (Zhang et al., arXiv:1901.01320, 2019)."], "ground_state": {"method": "r²SCAN", "program": "dft", "energy_above_hull_meV_per_atom": 9, "magnetic_order": "antiferromagnetic"}, "notes_on_the_results": {"notes": ["No value is given. It is a semimetal or a poor metal, with a plasma energy of 1.45 eV and 0.45 states per eV per atom in PBEsol for both spins together, whose few or slow carriers depend too much on the functional and the mesh.", "Its electrons' mean free path would be only a few atomic spacings, where the Boltzmann equation fails. The run's numbers follow all the same. They may be far off.", "The DFT code relaxed the crystal again in PBEsol, starting from the ground state's magnetic order, where its volume is 8.1% smaller and its cell's proportions change by 3%. The moments within its atoms' spheres are 15% below the ground state's. Linear response gave its harmonic phonons and their coupling to each spin's electrons, on a mesh that stands for a supercell 13 Å wide.", "With the spins held as they came out, the Boltzmann equation gives a perfect crystal 464 μΩ cm from phonons at 300 K, as the inverse of its mean conductivity. It is 361 along a, 303 along b and 2521 along c. The mean free path, weighted by the current, comes out at 2.53 nm, far over the 0.546 that λ_tr and the carriers' speeds give, so it isn't among the values. A few carriers with next to nowhere to scatter to probably swamp its mean, and may make the resistivity too low. The main carriers' path is so short that a real crystal's resistivity would begin to saturate.", "Carriers, in PBEsol: those of each spin have a plasma energy of 1.03 eV and 0.23 states per eV per atom, with λ = 0.46 and λ_tr = 1.50. λ_tr counts each collision by how much it turns the current.", "The two spins conduct alike along every direction, so the current isn't polarised.", "By Drude's formula, the resistivity is scaled from the plasma energies on the Fermi surface's mesh to the converged ones. On half as many points along each axis of that mesh, it differs by up to 36%. For a spin that carries much of the current, the density of states on the mesh for the Fermi surface is 10% above the converged one, so λ is probably about as much too high. The phonons' own mesh wasn't refined. The phonons were calculated directly at none of the wavevectors that would double the magnetic cell, so an instability there could be missed.", "The remaining notes are on the crystal's structure and ground state.", "In its magnetic order, a distortion shifts atoms by up to 0.01 Å, which is averaged out in the structure that is given.", "The ground state's bands, in r²SCAN, touch or overlap only slightly, and that functional can close a real gap."], "on_the_method": {"known_error": "It leaves out magnons and disorder of the spins, and in our tests it gave 0.24 to 0.79 times the measured resistivities of seven magnets that are ordered at 300 K, and Fe's current a polarisation of 21%, against 77% measured in a film (arXiv:2412.20531). Those runs had passed the checks that this one failed."}}, "run_times": {"this_property": ["PBEsol single point (18 atoms, 30 k-points, spin-polarised): 16 s on 4 vCPUs (AMD EPYC).", "PBEsol single point (18 atoms, 240 k-points, spin-polarised): 16 s on 16 vCPUs (AMD EPYC).", "PBEsol relaxation (18 atoms, 98 k-points, spin-polarised, 6 steps): 19 s on 16 vCPUs (AMD EPYC).", "PBEsol DFPT electron–phonon coupling with its ground state and Boltzmann resistivity (18 atoms, 243 k-points, 9-point q-mesh, 4,608-point fine k- and q-mesh, spin-polarised): 7.7 h on 60 vCPUs (Intel Xeon).", "Together these used 461 vCPU-hours."]}}